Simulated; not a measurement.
{"formula": "Cr6CN2", "space_group": "P-31m", "property": "dilute substitutional solute", "of": {"solute": "Nb", "on_the_site_of": "Cr"}, "method": {"name": "r²SCAN supercell, relaxed in a fixed cell and corrected for its strain", "program": "dft", "known_error": "In pure non-magnetic metals, plain r²SCAN missed 22 measured heats of solution by 0.13 eV on average and up to 0.5, 32 changes of volume by 0.6 Å³ and up to 3.8, with transition metals' the worst, and 18 bindings with a vacancy by 0.07 eV and up to 0.2, and all three heats at saturation were 0.3 to 0.7 eV too high; no compound was checked; no magnet was checked in this functional."}, "notes": ["One atom of Nb took the place of one of Cr in an antiferromagnetic supercell of 72 atoms that repeats every 9.7 Å, and the atoms were relaxed in the fixed cell. Each of two unlike sites was calculated.", "The remaining notes are on the crystal's structure and ground state.", "r²SCAN can give a metal moments that are too large, or that the real one lacks, and can choose the wrong order.", "r²SCAN puts the magnetic metals Cr, Fe and Co too low in energy beside many of their compounds, so this crystal's energy above the hull may be too high."], "caution": "The crystal's structure or ground state is in some doubt; see the notes after the results.", "values": {"replaces": "Cr", "heat_of_solution_from_its_element_eV": -0.3, "chemical_potential_of_the_replaced_atom_for_that_heat_from_its_element_eV": 0.0, "heat_of_solution_at_saturation_eV": 0.97, "change_of_volume_Å3_per_solute_atom": 5.3}, "structure": {"cell": {"a": 4.874, "c": 4.533}, "sites": [["Cr", "6k", 0.338, 0, 0.2461], ["C", "1a", 0, 0, 0], ["N", "2d", "1/3", "2/3", 0.5]], "relaxed_in": "r²SCAN", "starting_structure": "a calculated one, made by putting other elements into a structure from the Materials Project or the Crystallography Open Database and relaxing it with the learned potential PET-OMat"}, "ground_state": {"method": "r²SCAN", "program": "dft", "energy_above_hull_meV_per_atom": 93, "magnetic_order": "antiferromagnetic"}, "notes_on_the_results": {"notes": ["Its heat of solution on Cr is −0.30 eV, counted from bcc Nb (space group Im-3m), so dissolving it gives off heat. By these energies the host lies above a mixture of other phases, and so can't grow in equilibrium. The conditions that those would set stand in for its growth, with a chemical potential, counted from the element at 0 K, of 0.00 eV for Cr. The heat would be −0.14 eV on Cr. At saturation the heat on Cr is 0.97 eV, with chemical potentials, counted from the elements at 0 K, of −1.27 eV for Nb and 0.00 eV for Cr, in equilibrium with elemental Cr, solid Cr₃C₂ from the Materials Project and solid Nb₆C₅ from the Materials Project. The higher the heat at saturation, the less dissolves there. The other elements' sites weren't calculated, and may be cheaper. The host lies 93 meV per atom above its competing phases of other formulas, and is taken as level with them for the chemical potentials, which is a convention: setting them by the host and some of those phases could move a heat by many times that much.", "With the Nb on Cr, relaxing moves the nearest atoms: 2 N by 0.07 Å outwards; 1 C by 0.11 Å outwards. The Nb ends 0.10 Å off the site, and as nearest neighbours has 2 N at 2.06 Å and 1 C at 2.10 Å. By the cell's stress and the host's bulk modulus, each atom of Nb would swell the crystal by 5.3 Å³, or 51% of a mean atom's volume. For the fixed cell's strain, 0.01 eV has been taken off its energy there. The Nb itself has next to no moment. The cell has a net moment of 2.55 μB.", "On Cr the Nb would change the volume by +5.4 Å³, has a moment of 0.16 μB, and has 2 N at 2.05 to 2.08 Å and 1 C at 2.10 Å.", "No site between the atoms was calculated. Each cell was relaxed again after the Nb had been pushed 0.3 Å off its place, so that no symmetry could hold it. That gained no more than 0.02 eV. A lower form may still have been missed. Zero-point motion and the entropy of vibrations are left out.", "The remaining notes are on the crystal's structure and ground state.", "A non-collinear magnetic order, of which none was calculated, is likely to be lower.", "In its magnetic order, a distortion strains the crystal by up to 1.0% and shifts atoms by up to 0.10 Å, which is averaged out in the structure that is given."]}, "run_times": {"this_property": ["Choice of a supercell: 2 s on 16 vCPUs (Intel Xeon).", "r²SCAN single point, 9 runs (spin-polarised): from 32 s (18 atoms, 768 k-points) to 17 min (72 atoms, 192 k-points) on 16 vCPUs, summing to 41 min.", "r²SCAN relaxation in a fixed cell, 6 runs (72 atoms, 3×3×3 k-mesh, spin-polarised): from 3.1 min to 12 min (both of those: 7 steps) on 16 vCPUs (Intel Xeon), summing to 37 min.", "Together these used 21 vCPU-hours.", "Its runs, timed or not, include those on the perfect crystal, but not any shared ones behind its elements' energies and its competing phases."]}}